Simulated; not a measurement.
{"series": "Ge on Sn in Zn₂SnO₄", "what_changes": "the dopant's concentration, and with it the shape of its ordered array", "about": "These values are gathered from the members' own records, and the series may have further members that aren't given here. A pair of members is compared in the methods that have both. The methods disagree on it if two put it in opposite orders, each by more than any stated margin, and it's otherwise too close to tell if one is within that margin. Signs are counted likewise. A percentage is null where the mean size is within the margin. Agreement between methods doesn't show that they're right.", "quantities": [{"quantity": "free electrons for each dopant, with holes negative", "methods_and_checks": ["Plane-wave PAW calculations in VASP 6.6.1 (our patched build) of ordered supercells with the undoped lattice, on r²SCAN's structures (with rVV10 in a layered host), with no spin–orbit coupling. Our own script unfolds their bands onto the host's."], "members": [{"member": "6.25% of the Sn sites (7.7×10²⁰ cm⁻³)", "r²SCAN": 0.0, "TASK": 0.0, "LAK": 0.0}, {"member": "12.5% of the Sn sites (1.5×10²¹ cm⁻³)", "HSE06": 0.0, "r²SCAN": 0.0, "TASK": 0.0, "LAK": 0.0}, {"member": "25% of the Sn sites (3.1×10²¹ cm⁻³)", "note": "In HSE06, r²SCAN, TASK and LAK other states lie between the host's edges, so the cell's own gap is narrower.", "HSE06": 0.0, "r²SCAN": 0.0, "TASK": 0.0, "LAK": 0.0}], "agreement": {"margin": 0.15, "all methods": {"on_each_member's_sign": {"agree": 0, "disagree": 0, "too_close_to_tell": 3}, "on_each_pair's_order": {"agree": 0, "disagree": 0, "too_close_to_tell": 3}}, "TASK against r²SCAN": {"on_each_member's_sign": {"agree": 0, "disagree": 0, "too_close_to_tell": 3}, "on_each_pair's_order": {"agree": 0, "disagree": 0, "too_close_to_tell": 3}, "mean_difference": 0.0, "mean_absolute_difference_as_percent_of_the_mean_size": null, "mean_absolute_difference_in_changes_between_members_as_percent_of_their_mean_size": null}, "LAK against r²SCAN": {"on_each_member's_sign": {"agree": 0, "disagree": 0, "too_close_to_tell": 3}, "on_each_pair's_order": {"agree": 0, "disagree": 0, "too_close_to_tell": 3}, "mean_difference": 0.0, "mean_absolute_difference_as_percent_of_the_mean_size": null, "mean_absolute_difference_in_changes_between_members_as_percent_of_their_mean_size": null}, "HSE06 against r²SCAN": {"on_each_member's_sign": {"agree": 0, "disagree": 0, "too_close_to_tell": 2}, "on_each_pair's_order": {"agree": 0, "disagree": 0, "too_close_to_tell": 1}, "mean_difference": 0.0, "mean_absolute_difference_as_percent_of_the_mean_size": null, "mean_absolute_difference_in_changes_between_members_as_percent_of_their_mean_size": null}}}, {"quantity": "the gap between the cell's own filled and empty bands, at the undoped lattice, in eV", "methods_and_checks": ["Plane-wave PAW calculations in VASP 6.6.1 (our patched build) of ordered supercells with the undoped lattice, on r²SCAN's structures (with rVV10 in a layered host), with no spin–orbit coupling. Our own script unfolds their bands onto the host's. It's over the k-points that were run, and counts the dopant's own bands. It's negative where they overlap, and isn't given where the carriers are clearly free or a band is partly filled."], "members": [{"member": "6.25% of the Sn sites (7.7×10²⁰ cm⁻³)", "r²SCAN": 1.978, "TASK": 2.87, "LAK": 2.235}, {"member": "12.5% of the Sn sites (1.5×10²¹ cm⁻³)", "HSE06": 3.163, "r²SCAN": 1.952, "TASK": 2.85, "LAK": 2.205}, {"member": "25% of the Sn sites (3.1×10²¹ cm⁻³)", "note": "In HSE06, r²SCAN, TASK and LAK other states lie between the host's edges, so the cell's own gap is narrower.", "HSE06": 3.1, "r²SCAN": 1.895, "TASK": 2.803, "LAK": 2.143}], "agreement": {"margin": 0.01, "all methods": {"on_each_member's_sign": {"agree": 3, "disagree": 0}, "on_each_pair's_order": {"agree": 3, "disagree": 0}}, "TASK against r²SCAN": {"on_each_member's_sign": {"agree": 3, "disagree": 0}, "on_each_pair's_order": {"agree": 3, "disagree": 0}, "mean_difference": 0.899, "mean_absolute_difference_as_percent_of_the_mean_size": 46.3, "mean_absolute_difference_in_changes_between_members_as_percent_of_their_mean_size": 19.3}, "LAK against r²SCAN": {"on_each_member's_sign": {"agree": 3, "disagree": 0}, "on_each_pair's_order": {"agree": 3, "disagree": 0}, "mean_difference": 0.253, "mean_absolute_difference_as_percent_of_the_mean_size": 13.0, "mean_absolute_difference_in_changes_between_members_as_percent_of_their_mean_size": 10.8}, "HSE06 against r²SCAN": {"on_each_member's_sign": {"agree": 2, "disagree": 0}, "on_each_pair's_order": {"agree": 1, "disagree": 0}, "mean_difference": 1.21, "mean_absolute_difference_as_percent_of_the_mean_size": 62.8, "mean_absolute_difference_in_changes_between_members_as_percent_of_their_mean_size": 10.5}}}, {"quantity": "the change in the gap between the host's band edges, at the undoped lattice, in eV", "methods_and_checks": ["Plane-wave PAW calculations in VASP 6.6.1 (our patched build) of ordered supercells with the undoped lattice, on r²SCAN's structures (with rVV10 in a layered host), with no spin–orbit coupling. Our own script unfolds their bands onto the host's. None of these functionals has the carriers' dynamical screening, which narrows a real doped crystal's gap, and only the hybrid has part of their exchange. The gap's narrowing by carriers missed our check: for Si in β-Ga₂O₃ and Zn in GaAs, HSE06 gave only about 12% of that inferred from measurements, and the meta-GGAs about 5%. It missed our check on the differences between one host's dopants. The array's shape matters. For 147 dopants in two shapes of cell, scaled to one concentration, r²SCAN's change of gap differed by a median of 0.012 eV (28% of it), and for one in ten by over 0.04 eV, or more than its own size. The edges are the host's own, at 0.56 of the way from Γ to Z and at Γ, and each is the mean of any states that the dopant splits, at one k-point of the cell. Its own states, a split-off one or another valley may lie further into the gap."], "members": [{"member": "6.25% of the Sn sites (7.7×10²⁰ cm⁻³)", "r²SCAN": -0.014, "TASK": -0.008, "LAK": -0.018}, {"member": "12.5% of the Sn sites (1.5×10²¹ cm⁻³)", "HSE06": -0.026, "r²SCAN": -0.026, "TASK": -0.016, "LAK": -0.033}, {"member": "25% of the Sn sites (3.1×10²¹ cm⁻³)", "note": "In HSE06, r²SCAN, TASK and LAK other states lie between the host's edges, so the cell's own gap is narrower.", "HSE06": -0.052, "r²SCAN": -0.054, "TASK": -0.032, "LAK": -0.067}], "agreement": {"margin": 0.01, "all methods": {"on_each_member's_sign": {"agree": 2, "disagree": 0, "too_close_to_tell": 1}, "on_each_pair's_order": {"agree": 2, "disagree": 0, "too_close_to_tell": 1}}, "TASK against r²SCAN": {"on_each_member's_sign": {"agree": 2, "disagree": 0, "too_close_to_tell": 1}, "on_each_pair's_order": {"agree": 2, "disagree": 0, "too_close_to_tell": 1}, "mean_difference": 0.0127, "mean_absolute_difference_as_percent_of_the_mean_size": 40.4, "mean_absolute_difference_in_changes_between_members_as_percent_of_their_mean_size": 40.0}, "LAK against r²SCAN": {"on_each_member's_sign": {"agree": 3, "disagree": 0}, "on_each_pair's_order": {"agree": 3, "disagree": 0}, "mean_difference": -0.008, "mean_absolute_difference_as_percent_of_the_mean_size": 25.5, "mean_absolute_difference_in_changes_between_members_as_percent_of_their_mean_size": 22.5}, "HSE06 against r²SCAN": {"on_each_member's_sign": {"agree": 2, "disagree": 0}, "on_each_pair's_order": {"agree": 1, "disagree": 0}, "mean_difference": 0.001, "mean_absolute_difference_as_percent_of_the_mean_size": 2.5, "mean_absolute_difference_in_changes_between_members_as_percent_of_their_mean_size": 7.1}}}, {"quantity": "the change in the gap once the lattice is free, in eV", "methods_and_checks": ["Plane-wave PAW calculations in VASP 6.6.1 (our patched build) of ordered supercells with the undoped lattice, on r²SCAN's structures (with rVV10 in a layered host), with no spin–orbit coupling. Our own script unfolds their bands onto the host's. None of these functionals has the carriers' dynamical screening, which narrows a real doped crystal's gap, and only the hybrid has part of their exchange. The gap's narrowing by carriers missed our check: for Si in β-Ga₂O₃ and Zn in GaAs, HSE06 gave only about 12% of that inferred from measurements, and the meta-GGAs about 5%. It missed our check on the differences between one host's dopants. The array's shape matters. For 147 dopants in two shapes of cell, scaled to one concentration, r²SCAN's change of gap differed by a median of 0.012 eV (28% of it), and for one in ten by over 0.04 eV, or more than its own size. The edges are the host's own, at 0.56 of the way from Γ to Z and at Γ, and each is the mean of any states that the dopant splits, at one k-point of the cell. Its own states, a split-off one or another valley may lie further into the gap. To that is added the undoped host's change of gap, in r²SCAN, under the strain that would free the doped cell."], "members": [{"member": "6.25% of the Sn sites (7.7×10²⁰ cm⁻³)", "r²SCAN": 0.013, "TASK": 0.02, "LAK": 0.009}, {"member": "12.5% of the Sn sites (1.5×10²¹ cm⁻³)", "HSE06": 0.028, "r²SCAN": 0.028, "TASK": 0.039, "LAK": 0.021}, {"member": "25% of the Sn sites (3.1×10²¹ cm⁻³)", "note": "In HSE06, r²SCAN, TASK and LAK other states lie between the host's edges, so the cell's own gap is narrower.", "HSE06": 0.055, "r²SCAN": 0.054, "TASK": 0.075, "LAK": 0.041}], "agreement": {"margin": 0.01, "all methods": {"on_each_member's_sign": {"agree": 2, "disagree": 0, "too_close_to_tell": 1}, "on_each_pair's_order": {"agree": 3, "disagree": 0}}, "TASK against r²SCAN": {"on_each_member's_sign": {"agree": 3, "disagree": 0}, "on_each_pair's_order": {"agree": 3, "disagree": 0}, "mean_difference": 0.013, "mean_absolute_difference_as_percent_of_the_mean_size": 41.1, "mean_absolute_difference_in_changes_between_members_as_percent_of_their_mean_size": 34.1}, "LAK against r²SCAN": {"on_each_member's_sign": {"agree": 2, "disagree": 0, "too_close_to_tell": 1}, "on_each_pair's_order": {"agree": 3, "disagree": 0}, "mean_difference": -0.008, "mean_absolute_difference_as_percent_of_the_mean_size": 25.3, "mean_absolute_difference_in_changes_between_members_as_percent_of_their_mean_size": 22.0}, "HSE06 against r²SCAN": {"on_each_member's_sign": {"agree": 2, "disagree": 0}, "on_each_pair's_order": {"agree": 1, "disagree": 0}, "mean_difference": 0.0005, "mean_absolute_difference_as_percent_of_the_mean_size": 1.2, "mean_absolute_difference_in_changes_between_members_as_percent_of_their_mean_size": 3.8}}}, {"quantity": "the lattice's mean linear strain over the dopants' density, in Å³", "methods_and_checks": ["r²SCAN in VASP 6.6.1 (our patched build): the stress of an ordered supercell, relaxed at the undoped lattice, over the host's stiffness. Against measured lattices, for 17 dopants in Si, Ge, diamond, GaAs, GaSb and two oxides, the median error in the strain over the dopants' density was 0.25 Å³, or 9%, with every sign right, which passed our check. In those oxides, Nb's in SrTiO₃ was 1% too large, and Sn's in In₂O₃ 37% too small. It has no layered host."], "members": [{"member": "6.25% of the Sn sites (7.7×10²⁰ cm⁻³)", "r²SCAN": -2.79}, {"member": "12.5% of the Sn sites (1.5×10²¹ cm⁻³)", "r²SCAN": -2.79}, {"member": "25% of the Sn sites (3.1×10²¹ cm⁻³)", "note": "In HSE06, r²SCAN, TASK and LAK other states lie between the host's edges, so the cell's own gap is narrower.", "r²SCAN": -2.72}]}]}